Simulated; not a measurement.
{"formula": "CsInTe2", "space_group": "C2/c", "property": "electric field gradients and quadrupole couplings", "method": {"name": "r²SCAN+rVV10", "program": "dft", "known_error": "In our tests on 74 crystals, 83 quadrupole couplings of various elements lay typically 10% from the measured ones, and within 25% four times in five, though small ones can be far off."}, "notes": ["The gradients are for atoms at rest. Vzz is the tensor's principal value of largest size. A coupling is the size of eQVzz/h, for the isotope's tabulated quadrupole moment Q (Stone, IAEA, INDC(NDS)-0833, 2021). A site's number counts its element's sites in the structure's order.", "Spin–orbit coupling is left out, which can move the gradients at and beside In and Te. In our tests it moved some heavy elements' by next to nothing, and Bi's in Bi₂Se₃ by over half.", "The remaining notes are on the crystal's structure and ground state.", "The gap in r²SCAN+rVV10 is typically 20 to 30% too narrow, by our tests.", "With spin–orbit coupling a gap in r²SCAN+rVV10 is usually too narrow, so it needn't be nearer the real one than the gap without."], "caution": "The crystal's structure or ground state is in some doubt; see the notes after the results.", "values": {"sites": {"Cs1": {"Vzz_1e21_V_per_m2": 4.11, "asymmetry": 0.8, "isotope": "133Cs", "quadrupole_coupling_size_MHz": 0.341, "highest_NQR_line_MHz": 0.068}, "Cs2": {"Vzz_1e21_V_per_m2": 4.1, "asymmetry": 0.4, "isotope": "133Cs", "quadrupole_coupling_size_MHz": 0.34, "highest_NQR_line_MHz": 0.072}, "In1": {"Vzz_1e21_V_per_m2": 2.22, "asymmetry": 0.18, "Vzz_axis": "at 79° to its shortest bond (to Te)", "isotope": "115In", "quadrupole_coupling_size_MHz": 41.5, "highest_NQR_line_MHz": 6.89}, "In2": {"Vzz_1e21_V_per_m2": 2.59, "asymmetry": 0.2, "Vzz_axis": "at 82° to its shortest bond (to Te)", "isotope": "115In", "quadrupole_coupling_size_MHz": 48.4, "highest_NQR_line_MHz": 8.03}, "Te1": {"Vzz_1e21_V_per_m2": -38.8, "asymmetry": 0.39}, "Te2": {"Vzz_1e21_V_per_m2": -38.5, "asymmetry": 0.41}, "Te3": {"Vzz_1e21_V_per_m2": -38.1, "asymmetry": 0.43}, "Te4": {"Vzz_1e21_V_per_m2": -35.1, "asymmetry": 0.54}, "Te5": {"Vzz_1e21_V_per_m2": -38.7, "asymmetry": 0.4}}}, "structure": {"cell": {"a": 12.387, "b": 12.387, "c": 18.161, "beta": 99.83}, "sites": [["Cs", "8f", 0.0354, 0.1874, 0.3966], ["Cs", "8f", 0.2158, 0.4368, 0.1125], ["In", "8f", 0.1028, 0.1871, 0.6647], ["In", "8f", 0.1463, 0.4368, 0.8334], ["Te", "4e", 0, 0.4209, 0.25], ["Te", "4e", 0, 0.9542, 0.25], ["Te", "8f", 0.0471, 0.3127, 0.9314], ["Te", "8f", 0.2042, 0.0606, 0.5679], ["Te", "8f", 0.2337, 0.188, 0.2513]], "relaxed_in": "r²SCAN+rVV10", "starting_structure": "a measured one from the Crystallography Open Database"}, "ground_state": {"method": "r²SCAN+rVV10", "program": "dft", "energy_above_hull_meV_per_atom": 0, "magnetic_order": "none"}, "notes_on_the_results": {"notes": ["By Löwdin's projections, In1's p orbital along the axis of Vzz holds 0.57 electrons, and the two across it 0.60 each on average; In2's p orbital along the axis of Vzz holds 0.56 electrons, and the two across it 0.60 each on average. These counts move charge from anions to cations, so they compare only between sites with like neighbours, and to about 0.03 electron. In our tests an imbalance of under 0.2 electron followed the gradient poorly.", "The remaining notes are on the crystal's structure and ground state.", "The ground state's band edges weren't searched for again with spin–orbit coupling, so its gap with that may be too wide."]}, "run_times": {"this_property": ["r²SCAN+rVV10 single point with electric field gradients (32 atoms, 30 k-points): 34 s on 16 vCPUs (AMD EPYC).", "r²SCAN+rVV10 single point (32 atoms, 30 k-points): 48 s on 16 vCPUs (AMD EPYC).", "Together these used 22 vCPU-minutes."]}}